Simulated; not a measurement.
{"formula": "NaBrO3", "space_group": "P2_13", "property": "sound speeds, the Debye temperature, and rough estimates of the thermal conductivity", "method": {"name": "Christoffel's equation for sound, starting from the crystal as relaxed in vdW-DF-cx", "program": "VASP 6.6.1", "run_in": "vdW-DF-cx", "by_quantity": ["Debye temperature, longitudinal speed of sound, transverse speed of sound: vdW-DF-cx, from the elastic constants"], "in_general": "The elastic constants, from strained cells in the ground state's own method, give the speeds and the Debye temperature. Cahill's model gives the conductivity of a glass, and Slack's formula a rough one for the crystal, with no scattering calculated and the anharmonicity guessed from Poisson's ratio. In our test on 51 measured crystals, with r²SCAN's elastic constants, Slack's was typically off by a factor of 2.6, either way. The ground state's own program gives the stresses. Our own scripts fit the elastic constants to them, and apply the published formulas."}, "structure": {"cell": {"a": 6.722}, "sites": [["Na", "4a", 0.0768, 0.0768, 0.0768], ["Br", "4a", 0.404, 0.404, 0.404], ["O", "12b", 0.0082, 0.2159, 0.4019]], "relaxed_in": "vdW-DF-cx", "starting_structure": "a measured one from the Crystallography Open Database"}, "values": {"longitudinal_sound_speed_of_a_polycrystal_in_km/s": 3.96, "shear_sound_speed_of_a_polycrystal_in_km/s": 2.32, "Debye_mean_of_the_sound_speeds_in_km/s": 2.57, "highest_sound_speed_in_any_direction_in_km/s": 4.14, "lowest_sound_speed_in_any_direction_in_km/s": 2.19, "acoustic_impedance_of_a_polycrystal_in_MRayl": 13.1, "Debye_temperature_from_the_elastic_constants_in_K": 309, "least_lattice_thermal_conductivity_at_300_K_by_Cahill's_model_in_W/(m_K)": 0.73, "lattice_thermal_conductivity_at_300_K_by_Slack's_formula_in_W/(m_K)": 1.6}, "notes_on_the_results": {"notes": ["Sound, from the elastic constants by VASP's vdW-DF-cx: in a polycrystal 3.96 km/s lengthwise and 2.32 in shear, from a bulk modulus of 28.0 GPa, a shear modulus of 17.8 GPa and a density of 3.30 g/cm³. Its acoustic impedance is 13.1 MRayl.", "The three waves' speeds in km/s are 4.14, 2.19 and 2.19 along a. Over all directions they range from 2.19 to 4.14.", "Debye temperature: 309 K, from a mean speed of 2.57 km/s, which is over the single crystal's directions and weights the slowest waves most.", "Cahill's model gives 0.73 W/(m K) at 300 K for the conductivity that its lattice would have as a glass, which is roughly the least that it could have.", "Slack's formula gives 1.6 W/(m K) at 300 K, for 20 atoms in the primitive cell and a Grüneisen parameter of 1.44, which is only guessed from Poisson's ratio, 0.24. No scattering of phonons was calculated."]}, "run_times": {"this_calculation": ["The learned potential PET-OMat, finite-difference Hessian to precondition DFT's relaxation, 3 runs (20 atoms): 12 s each on 4 vCPUs (AMD EPYC), summing to 36 s.", "VASP, vdW-DF-cx relaxation in a fixed cell for the elastic constants, 3 runs (20 atoms, 54 k-points): from 77 s (2 steps) to 4.5 min (4 steps) on 32 vCPUs, summing to 10 min.", "Together these used 5.5 vCPU-hours."]}}